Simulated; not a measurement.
{"formula": "Pd7GeSb2", "space_group": "I4/mmm", "property": "Bader charges", "method": {"name": "r²SCAN, with Bader's analysis of the density", "program": "our DFT code", "known_error": "In our tests on over 100 crystals, our DFT code's and VASP's mean charges of an element differed by 0.01 e in the median, and by about 0.3 e at most, in perchlorates, where our DFT code's match a calculation with all the electrons."}, "notes": ["Sites are numbered by element in the order of the structure's list, and are given only where an element's atoms differ by 0.05 e or more.", "A Bader charge is not an oxidation state: in a salt it's usually smaller, and in an alloy it also counts how the atoms share the space.", "Our own script averages the atoms' charges, and gives any maximum of the density on a bond between two like atoms of a non-metal or metalloid to those atoms.", "Electrons between the atoms, as in an electride, count as an atom's unless the density has a maximum there.", "The values leave out spin–orbit coupling."], "values": {"mean_charges_e": {"Pd": -0.23, "Ge": 0.45, "Sb": 0.57}, "charges_of_unlike_sites_e": {"Pd1": -0.18, "Pd2": -0.26, "Pd3": -0.23}, "mean_basin_volumes_Å3": {"Pd": 17.3, "Ge": 13.9, "Sb": 19.5}}, "structure": {"cell": {"a": 3.967, "c": 22.135}, "sites": [["Pd", "2a", 0, 0, 0], ["Pd", "4d", 0, 0.5, 0.25], ["Pd", "8g", 0, 0.5, 0.086], ["Ge", "2b", 0, 0, 0.5], ["Sb", "4e", 0, 0, 0.1668]], "relaxed_in": "r²SCAN", "starting_structure": "a calculated one from the Alexandria database"}, "ground_state": {"method": "r²SCAN", "program": "our DFT code", "energy_above_hull_meV_per_atom": 93, "magnetic_order": "none"}, "run_times": {"this_property": ["Our DFT code, r²SCAN single point with Bader charges (10 atoms, 675 k-points): 43 s on 4 vCPUs (Intel Xeon)."]}}